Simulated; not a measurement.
{"reaction": "Zr(OMe)4(NH2Me) → Zr(OMe)4 + MeNH2", "what": "Loss of NH2Me from tetramethoxo(methylamine)zirconium as a neutral molecule, in the gas", "ligands": {"OMe": "methoxo", "NH2Me": "methylamine"}, "about": "Each species is calculated as one uncharged molecule in vacuum, in its lowest form found, whatever its form in a real solid, liquid or vapour. Molecules are chosen to fill series, and some have never been made.", "series": ["Loss of NH2Me from M(OMe)4(NH2Me) as a neutral molecule, in the gas", "Loss of L from Zr(OMe)4L as a neutral molecule, in the gas", "Loss of NH2Me from Zr(NH2Me)Z4 as a neutral molecule, in the gas"], "method": {"program": "The DFT code, in Gaussian basis sets, with all electrons and scalar relativity (X2C).", "structures": "Shapes, conformers and spins were searched with the learned potential OrbMol-v2. The lowest few of each spin were then relaxed in PBE0-D3(BJ), which also gave the harmonic vibrations. That used x2c-TZVPPall on C and H, and the energies' basis on other atoms.", "energies": "Single points on those structures, each with a search for lower electronic states, in x2c-TZVPPall (quadruple zeta from K on) with added diffuse functions, and with no counterpoise correction. Open shells are unrestricted, and so is a singlet where that lowers it. Each species has the spin that is lowest in ωB97M-V, which is the main method. ωB97M(2) is a double hybrid.", "CCSD(T)": "On restricted Hartree–Fock orbitals, in x2c-TZVPPall, plus MP2's change on going to x2c-QZVPPall with added diffuse functions. Hf to Hg instead have cc-pwCVTZ-PP and cc-pwCVQZ-PP, with core potentials. The valence is correlated, with any shells just under it, and the rest is frozen. It isn't extrapolated to a complete basis.", "thermal_terms": "An ideal gas at 1 bar, of rigid rotors with PBE0-D3(BJ)'s unscaled harmonic vibrations. The entropy of modes under about 100 cm⁻¹ is damped by Grimme's formula. Only one conformer counts, so entropies and free energies of floppy molecules are rough. All the methods share these terms, and the spin–orbit shift.", "charges_and_bond_orders": "Intrinsic charges and spin populations come from the DFT code's own form of intrinsic atomic orbitals, and bond orders are Wiberg–Mayer indices in similar orbitals.", "spin_orbit_coupling": "Its shift is that of self-consistent two-component PBE0, in a triple-zeta basis with spin–orbit core potentials on heavy atoms. A light degenerate radical has its first-order lowering instead, and a free F, Cl or Br atom has its hydride's shift plus that lowering (an atom's from the DFT code's built-in PBE atom)."}, "check_against_measurements": "This reaction counts as unchecked, as the check had too few cases like it. On 25 measured binding enthalpies of neutral ligands (mostly CO on transition metals, and amines and ethers on group 13), ωB97M-V is off by a mean of 13 kJ/mol (12%), and misses the marks that were set beforehand.", "check_of_the_search": "Of 139 random reactions that were searched again, with 2.5 times the effort and other random starts, 0 of 263 species and 2 of 32 saddles came out over 4 kJ/mol lower. The largest fall in a barrier was 41 kJ/mol (13%). The reaction enthalpies moved by a mean of 0.1 kJ/mol (0.04%). That leaves out 1 whose repeat hadn't ended.", "products_less_reactants": {"enthalpy_at_298_K_kJ_per_mol": {"ωB97M-V": 63.8, "PBE0-D3(BJ)": 59.5, "r²SCAN-D4": 63.9, "ωB97M(2)": 64.1, "CCSD(T)": 66.3}, "agreement": "The 5 values agree on its sign. They span 7 kJ/mol, or 11% of ωB97M-V's.", "its_parts_kJ_per_mol": {"ωB97M-V electronic energy": 70.0, "spin–orbit shift": 0.0, "PBE0-D3(BJ) zero-point energy": -6.8, "heating to 298 K": 0.7}, "PBE0-D3(BJ)_entropy_at_298_K_J_per_mol_K": 139, "ωB97M-V_Gibbs_energy_at_1_bar_kJ_per_mol": {"298 K": 22, "500 K": -7, "700 K": -35}, "D3(BJ)_dispersion's_part_of_PBE0's_value_kJ_per_mol": 17.1}, "the_broken_bond_in_PBE0-D3(BJ)": {"ligand": "NH2Me", "distances_Å": {"Zr–N": 2.45}, "bond_order": 0.27, "relaxed_force_constant_N_per_m": 74, "ligand's_intrinsic_charge_e": 0.15, "ligand's_Bader_charge_e": 0.07, "electronic_energy_to_part_the_unrelaxed_fragments_kJ_per_mol": 100, "their_relaxation_afterwards_kJ_per_mol": {"the rest": -34, "the ligand": -1}}, "ceilings_on_the_rate": {"method": "A rough ceiling, as no path was searched: the equilibrium constant, times the rate at which the two products would rejoin if every collision of hard spheres 5 Å across did so, and at most kT/h. A barrier to rejoining, a change of spin or the need to line up makes the real rate lower, perhaps by powers of ten. It's the forward rate alone, in the high-pressure limit, so a small molecule at a reactor's pressure can be far slower, and a surface far faster. The rates aren't checked against measurements, and an error of 10 kJ/mol changes one 8-fold at 300 °C. The methods share their entropies, whose error can be tenfold too, and isn't in the spread.", "200 °C": {"log10_of_the_rate_per_s": {"ωB97M-V": 10.2, "PBE0-D3(BJ)": 10.7, "r²SCAN-D4": 10.2, "ωB97M(2)": 10.2, "CCSD(T)": 9.9}, "spread_across_methods_in_powers_of_ten": 0.8, "in_ωB97M-V": {"set_by": "the products' parting", "ΔH_kJ_per_mol": 62, "log10_of_the_prefactor_of_exp(−ΔH/RT)_per_s": 17.0}}, "300 °C": {"log10_of_the_rate_per_s": {"ωB97M-V": 11.4, "PBE0-D3(BJ)": 11.8, "r²SCAN-D4": 11.4, "ωB97M(2)": 11.4, "CCSD(T)": 11.2}, "spread_across_methods_in_powers_of_ten": 0.6, "in_ωB97M-V": {"set_by": "the products' parting", "ΔH_kJ_per_mol": 60, "log10_of_the_prefactor_of_exp(−ΔH/RT)_per_s": 16.9}}, "400 °C": {"log10_of_the_rate_per_s": {"ωB97M-V": 12.2, "PBE0-D3(BJ)": 12.5, "r²SCAN-D4": 12.2, "ωB97M(2)": 12.2, "CCSD(T)": 12.0}, "spread_across_methods_in_powers_of_ten": 0.5, "in_ωB97M-V": {"set_by": "the products' parting", "ΔH_kJ_per_mol": 59, "log10_of_the_prefactor_of_exp(−ΔH/RT)_per_s": 16.8}}}, "species": [{"species": "Zr(OMe)4(NH2Me)", "name": "tetramethoxo(methylamine)zirconium", "formula": "C5H17NO4Zr", "spin": "singlet", "starts_relaxed": {"by the learned potential": 56, "by DFT, until clearly higher": 3}, "in_PBE0-D3(BJ)": {"bonds_to_the_centre": [{"ligand": "OMe", "count": 1, "distances_Å": {"Zr–O": 1.932}, "bond_order": 0.97, "relaxed_force_constant_N_per_m": 358, "ligand's_intrinsic_charge_e": -0.38}, {"ligand": "OMe", "count": 2, "distances_Å": {"Zr–O": 1.975}, "bond_order": 0.83, "relaxed_force_constant_N_per_m": 229, "ligand's_intrinsic_charge_e": -0.47}, {"ligand": "OMe", "count": 1, "distances_Å": {"Zr–O": 1.947}, "bond_order": 0.89, "relaxed_force_constant_N_per_m": 319, "ligand's_intrinsic_charge_e": -0.44}, {"ligand": "NH2Me", "count": 1, "distances_Å": {"Zr–N": 2.45}, "bond_order": 0.27, "relaxed_force_constant_N_per_m": 74, "ligand's_intrinsic_charge_e": 0.15}], "angles_degrees": {"N–Zr–O": [77, 79, 84, 173], "O–Zr–O": [98, 103, 117]}, "centre's_charge_e": {"intrinsic": 1.61, "Bader": 2.65}, "dipole_moment_D": 2.03, "highest_filled_level_eV": -7.08, "orbital_gap_eV": 6.74, "zero_point_energy_kJ_per_mol": 608.7, "entropy_at_298_K_J_per_mol_K": 626, "strongest_harmonic_infrared_bands_[cm⁻¹,km/mol]": [[1165, 522], [1212, 672], [1251, 248], [2983, 410], [3043, 375]], "atoms_Å": "Zr 0.000 0.000 0.000; C -0.460 3.282 -0.019; O -0.262 1.915 -0.006; H -1.057 3.602 0.843; H 0.495 3.819 0.018; H -0.988 3.594 -0.928; C 3.077 0.825 0.030; O 1.975 -0.019 0.037; H 3.698 0.664 0.919; H 2.782 1.882 0.015; H 3.705 0.641 -0.851; C -1.476 -0.810 -2.864; O -0.863 -0.570 -1.650; H -0.791 -1.307 -3.563; H -1.807 0.124 -3.334; H -2.356 -1.453 -2.744; C -1.642 0.200 2.717; O -0.941 -0.417 1.689; H -2.669 -0.182 2.774; H -1.698 1.288 2.579; H -1.164 0.011 3.685; C 1.104 -3.074 -0.829; N 0.452 -2.391 0.286; H 1.328 -4.124 -0.621; H 2.031 -2.551 -1.060; H 0.457 -3.017 -1.704; H 1.032 -2.428 1.115; H -0.426 -2.833 0.530"}}, {"species": "Zr(OMe)4", "name": "tetramethoxozirconium", "formula": "C4H12O4Zr", "spin": "singlet", "starts_relaxed": {"by the learned potential": 32, "by DFT, until clearly higher": 1}, "in_PBE0-D3(BJ)": {"bonds_to_the_centre": [{"ligand": "OMe", "count": 4, "distances_Å": {"Zr–O": 1.925}, "bond_order": 0.95, "relaxed_force_constant_N_per_m": 377, "ligand's_intrinsic_charge_e": -0.4}], "angles_degrees": {"O–Zr–O": [109, 110]}, "centre's_charge_e": {"intrinsic": 1.61, "Bader": 2.65}, "dipole_moment_D": 0.03, "highest_filled_level_eV": -7.53, "orbital_gap_eV": 7.26, "zero_point_energy_kJ_per_mol": 433.3, "entropy_at_298_K_J_per_mol_K": 524, "strongest_harmonic_infrared_bands_[cm⁻¹,km/mol]": [[217, 103], [521, 440], [1214, 2109], [3001, 506], [3067, 322]], "atoms_Å": "Zr 0.000 0.000 0.000; C -1.742 -0.353 2.793; O -1.010 -0.211 1.626; H -2.672 -0.900 2.606; H -1.169 -0.903 3.548; H -2.002 0.626 3.211; C -1.536 -1.560 -2.483; O -0.898 -0.911 -1.440; H -0.898 -2.345 -2.902; H -2.468 -2.024 -2.142; H -1.782 -0.857 -3.287; C 3.031 -1.268 0.408; O 1.761 -0.743 0.234; H 3.212 -2.089 -0.294; H 3.156 -1.656 1.424; H 3.796 -0.502 0.240; C 0.242 3.221 -0.722; O 0.145 1.873 -0.421; H 1.284 3.504 -0.905; H -0.339 3.462 -1.619; H -0.137 3.833 0.103"}}, {"species": "MeNH2", "name": "methylamine", "formula": "CH5N", "smiles": "CN", "spin": "singlet"}], "run_times": ["search over shapes, conformers and spins, with the learned potential OrbMol-v2, 3 runs (7 to 28 atoms): 12 to 452 s each on 4 vCPUs (AMD EPYC, Intel Xeon).", "PBE0-D3(BJ) relaxations and vibrations, in the DFT code (28 atoms): 465 s on 16 vCPUs (AMD EPYC).", "single points in four functionals, with PBE0's charges and bond orders, in the DFT code (28 atoms): 167 s on 16 vCPUs (AMD EPYC).", "PBE0-D3(BJ) relaxations and vibrations, in the DFT code (21 atoms): 233 s on 8 vCPUs (AMD EPYC).", "single points in four functionals, with PBE0's charges and bond orders, in the DFT code (21 atoms): 159 s on 8 vCPUs (AMD EPYC).", "PBE0-D3(BJ) relaxations and vibrations, in the DFT code (7 atoms): 18 s on 4 vCPUs (AMD EPYC).", "single points in four functionals, with PBE0's charges and bond orders, in the DFT code (7 atoms): 11 s on 4 vCPUs (AMD EPYC).", "PBE0 single points without and with spin–orbit coupling, in the DFT code, 2 runs (21 to 28 atoms): 18 to 34 s each on 8 vCPUs (AMD EPYC).", "CCSD(T) in a triple-zeta basis, and MP2 in a quadruple-zeta one, in the DFT code (28 atoms): 51 s on one H200.", "CCSD(T) in a triple-zeta basis, and MP2 in a quadruple-zeta one, in the DFT code (21 atoms): 537 s on 32 vCPUs (AMD EPYC).", "PBE0 single points without and with spin–orbit coupling, in the DFT code (7 atoms): 3 s on 4 vCPUs (AMD EPYC).", "CCSD(T) in a triple-zeta basis, and MP2 in a quadruple-zeta one, in the DFT code (7 atoms): 5 s on 4 vCPUs (AMD EPYC).", "PBE0-D3(BJ) single points of the two unrelaxed fragments, in the DFT code (21 atoms): 20 s on 8 vCPUs (AMD EPYC)."]}